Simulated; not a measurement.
{"material": "amorphous Hf₄₆Zr₃₆Al₁₈ oxynitride with 13% N", "family": "amorphous high-κ oxides", "design": {"base": "Hf", "second": "Zr", "second_percent": 36, "third": "Al", "third_percent": 18, "fourth": null, "fourth_percent": 0, "nitrogen": 13}, "nominal_atomic_percent": {"Al": 6.44, "Hf": 16.47, "N": 8.35, "O": 55.86, "Zr": 12.89}, "method": "One cell of this glass, which learned potentials quenched from the melt and DFT then relaxed. One cell's values scatter about the glass's. Springs kept the hot anions from pairing. So fast a quench leaves more disorder than a real glass has, and the composition may really crystallise or unmix. VASP then calculated the cells in r²SCAN+rVV10 at one k-point, without spin. A cell counts as relaxed if no force is over 0.15 eV/Å. A learned potential proposes how the ions follow a strain or a field, and directions in which it slides are pinned. That can leave one cell's modulus a fifth too high. The moduli are Voigt's averages, an upper bound. Neighbours are counted within 1.32 times the cation's usual distance to its three nearest anions, and their means are over the cations. The mean bond length averages each kind of bond's median. The formation energy is from the elements' crystals and molecules, whose runs had their own cutoff and k-meshes, with no correction. The electrons' responses are plain r²SCAN's. The spectrum is of independent electrons on a finer mesh, with the empty bands raised by HSE06's shift. Tauc's line is fitted where α is 30,000 to 200,000 per cm, and no gap is given where it ends well below the cells' lowest transitions. The index is at 633 nm, from ε∞ in a finite field, with that spectrum's dispersion.", "check_against_measurements": {"summary": "Against measurements on dense films and bulk glasses of oxides and oxynitrides, this method's mean error, and its root-mean-square error in a change, were: density 1% low and 5% (45 cases); Young's modulus 18% low and 21% (29 cases); index 1% high and 3% (34 cases); dielectric constant κ 3% low and 37% (76 cases); Tauc gap 13% low and 23% (31 cases, and 1 with no value). Over amorphous materials of all sorts, they were 1% high and 2% for 50 bond lengths, and 1% high and 13% for 53 coordination numbers. No formation energy or thermal conductivity was compared.", "properties": {"density": {"bar": "met", "least_change_taken_as_resolved": "12%"}, "Young's modulus": {"bar": "missed, with an error in a change of 21% (23% among films), against a bar of 11% and 64% for predicting no change", "least_change_taken_as_resolved": "26%"}, "refractive index": {"bar": "missed, with an error in a change of 4.1% among films, against a bar of 3.5% and 19% for predicting no change", "least_change_taken_as_resolved": "7%"}, "dielectric constant κ": {"bar": "missed, with an error in a change of 37% (45% among films), against a bar of 15% and 90% for predicting no change", "least_change_taken_as_resolved": "57%"}, "Tauc gap": {"bar": "missed, with an error in a change of 23%, against a bar of 9% and 39% for predicting no change", "least_change_taken_as_resolved": "26%"}, "mean bond length": {"bar": "missed, with an error in a change of 2.7% among films, against a bar of 2% and 22% for predicting no change", "least_change_taken_as_resolved": "4%"}, "mean coordination number": {"bar": "missed, with an error in a change of 13% (15% among films), against a bar of 10% and 69% for predicting no change", "least_change_taken_as_resolved": "17%"}}}, "known_limit": "In the comparison with measurements, five of nine films with much La or Zr had a calculated κ of 1.6 to 1.8 times the measured one, though two of LaLuO₃ had a third too little. So a rise in κ that comes from adding either may not be real.", "atoms_in_the_cell": {"Al": 7, "Hf": 17, "N": 9, "O": 57, "Zr": 13}, "density_g_per_cm3": 7.195, "youngs_modulus_gpa": 161.329, "mean_coordination": 6.0, "mean_bond_length_angstrom": 2.101, "formation_energy_ev_per_atom": -3.315, "static_dielectric_constant": 21.889, "refractive_index": 2.179, "tauc_gap_ev": 4.041, "bulk_modulus_gpa": 143.765, "shear_modulus_gpa": 61.437, "electronic_dielectric_constant": 4.557, "hse06_gap_between_levels_at_gamma_ev": 3.901, "failures": [], "structure_from_the_learned_potential": {"cubic_cell_side_angstrom": 10.786, "positions_angstrom": {"Al": [[4.562, 1.735, 3.471], [6.927, 10.742, 5.539], [1.356, 1.982, 8.621], [2.733, 6.034, 9.299], [5.3, 5.895, 0.078], [7.824, 5.673, 2.356], [4.252, 3.355, 9.376]], "Hf": [[1.793, 1.275, 4.416], [2.998, 6.83, 6.379], [7.43, 3.18, 4.669], [10.223, 3.909, 3.303], [2.112, 9.083, 0.151], [5.976, 9.27, 9.945], [5.775, 6.932, 7.831], [8.42, 9.52, 7.794], [0.51, 4.39, 6.204], [0.603, 1.151, 1.023], [3.913, 4.058, 5.178], [3.295, 7.034, 2.836], [7.056, 1.692, 8.898], [8.471, 6.653, 10.504], [6.759, 8.993, 2.47], [8.292, 4.714, 7.38], [5.83, 6.486, 4.644]], "N": [[9.976, 5.926, 6.774], [8.599, 2.913, 8.318], [5.052, 7.985, 3.213], [8.458, 10.248, 2.311], [6.571, 8.765, 8.033], [0.459, 0.601, 2.967], [9.37, 3.569, 5.462], [4.758, 5.522, 6.235], [9.504, 5.308, 1.501]], "O": [[2.51, 0.495, 0.718], [2.077, 0.358, 8.3], [2.189, 5.182, 5.406], [2.909, 2.715, 8.531], [7.358, 6.628, 6.068], [1.629, 8.192, 7.206], [6.887, 5.682, 0.845], [4.248, 5.354, 3.624], [2.718, 7.904, 4.596], [7.601, 0.59, 7.174], [6.858, 3.932, 6.367], [3.932, 5.902, 1.158], [8.53, 2.873, 2.775], [0.886, 3.142, 4.466], [0.103, 0.524, 5.537], [1.653, 5.599, 7.875], [10.002, 5.649, 9.538], [10.324, 8.458, 3.923], [6.112, 10.262, 3.983], [0.527, 2.399, 10.07], [5.369, 2.59, 8.211], [6.809, 2.168, 10.78], [3.768, 7.108, 8.223], [9.291, 8.223, 9.276], [8.139, 1.157, 4.832], [4.04, 9.369, 10.778], [3.176, 2.86, 3.206], [5.2, 0.053, 6.208], [10.041, 8.524, 6.854], [7.459, 8.371, 0.492], [1.842, 4.88, 10.582], [5.57, 7.311, 9.94], [2.586, 10.526, 5.818], [5.577, 1.748, 2.121], [5.082, 0.397, 9.328], [6.098, 10.397, 1.049], [7.412, 5.9, 8.797], [1.678, 7.465, 9.835], [7.814, 10.513, 9.651], [1.846, 8.192, 1.891], [5.434, 2.618, 4.678], [8.192, 9.399, 5.548], [9.895, 7.862, 0.923], [3.923, 2.903, 0.299], [7.77, 7.286, 3.252], [0.74, 3.236, 1.706], [1.618, 5.642, 2.55], [4.399, 5.067, 9.535], [0.371, 10.122, 10.766], [10.123, 0.139, 7.961], [3.102, 2.285, 5.913], [4.931, 7.988, 5.979], [9.37, 1.125, 0.594], [10.122, 5.823, 4.063], [0.478, 2.717, 7.303], [3.517, 0.335, 3.56], [6.976, 4.914, 3.684]], "Zr": [[3.899, 1.099, 7.371], [4.492, 0.818, 0.497], [0.043, 7.045, 2.456], [2.818, 4.174, 1.643], [9.167, 9.766, 0.287], [9.696, 10.43, 3.926], [4.242, 9.513, 4.761], [10.775, 4.241, 10.739], [9.404, 1.774, 6.75], [7.597, 1.396, 1.643], [9.147, 7.32, 5.331], [0.926, 10.045, 6.971], [0.115, 7.115, 8.222]]}}, "structure_relaxed_by_dft": {"cubic_cell_side_angstrom": 10.792, "positions_angstrom": {"Al": [[4.558, 1.745, 3.464], [6.933, 10.746, 5.545], [1.349, 1.992, 8.632], [2.732, 6.031, 9.314], [5.308, 5.893, 0.076], [7.833, 5.673, 2.36], [4.26, 3.35, 9.379]], "Hf": [[1.792, 1.281, 4.421], [2.997, 6.841, 6.388], [7.409, 3.182, 4.667], [10.23, 3.906, 3.317], [2.111, 9.095, 0.154], [5.98, 9.27, 9.955], [5.786, 6.927, 7.83], [8.422, 9.521, 7.791], [0.523, 4.4, 6.212], [0.595, 1.156, 1.01], [3.895, 4.065, 5.165], [3.298, 7.049, 2.826], [7.059, 1.685, 8.899], [8.46, 6.663, 10.503], [6.766, 8.99, 2.468], [8.307, 4.704, 7.362], [5.826, 6.483, 4.64]], "N": [[9.991, 5.94, 6.787], [8.608, 2.907, 8.315], [5.064, 7.986, 3.23], [8.465, 10.255, 2.304], [6.573, 8.773, 8.039], [0.458, 0.618, 2.967], [9.365, 3.577, 5.482], [4.759, 5.53, 6.218], [9.517, 5.304, 1.526]], "O": [[2.5, 0.48, 0.719], [2.062, 0.368, 8.307], [2.196, 5.198, 5.411], [2.912, 2.707, 8.545], [7.37, 6.632, 6.066], [1.638, 8.199, 7.213], [6.89, 5.692, 0.853], [4.263, 5.357, 3.604], [2.724, 7.89, 4.595], [7.606, 0.595, 7.176], [6.845, 3.948, 6.358], [3.926, 5.917, 1.14], [8.529, 2.871, 2.787], [0.898, 3.156, 4.481], [0.109, 0.534, 5.534], [1.662, 5.599, 7.878], [10.007, 5.664, 9.562], [10.328, 8.469, 3.924], [6.131, 10.246, 3.994], [0.515, 2.403, 10.077], [5.372, 2.585, 8.211], [6.833, 2.192, 10.778], [3.777, 7.099, 8.237], [9.293, 8.231, 9.28], [8.131, 1.158, 4.833], [4.047, 9.358, 0.015], [3.167, 2.86, 3.206], [5.213, 0.07, 6.207], [10.053, 8.525, 6.863], [7.463, 8.385, 0.493], [1.848, 4.878, 10.58], [5.594, 7.305, 9.945], [2.595, 10.526, 5.83], [5.578, 1.76, 2.119], [5.077, 0.398, 9.345], [6.095, 10.406, 1.061], [7.428, 5.891, 8.792], [1.683, 7.473, 9.844], [7.807, 10.518, 9.647], [1.842, 8.2, 1.892], [5.422, 2.626, 4.674], [8.201, 9.408, 5.564], [9.897, 7.86, 0.92], [3.928, 2.896, 0.296], [7.785, 7.286, 3.257], [0.739, 3.235, 1.708], [1.627, 5.644, 2.544], [4.414, 5.062, 9.538], [0.372, 10.125, 10.763], [10.124, 0.138, 7.962], [3.09, 2.293, 5.924], [4.924, 7.994, 5.995], [9.374, 1.104, 0.59], [10.147, 5.821, 4.083], [0.48, 2.725, 7.31], [3.525, 0.341, 3.567], [6.986, 4.916, 3.686]], "Zr": [[3.89, 1.098, 7.375], [4.485, 0.806, 0.503], [0.041, 7.051, 2.456], [2.819, 4.179, 1.637], [9.177, 9.769, 0.269], [9.699, 10.445, 3.919], [4.261, 9.517, 4.771], [10.77, 4.25, 10.754], [9.407, 1.772, 6.749], [7.594, 1.402, 1.641], [9.16, 7.322, 5.335], [0.927, 10.048, 6.974], [0.115, 7.123, 8.235]]}}, "run_times": ["melt and quench on the learned potential PET-MAD-S 1.6 (with VASP's single points, to correct its pressure), 6 runs (98 to 103 atoms): 7,295 to 9,709 s each on 4 vCPUs (AMD EPYC).", "r²SCAN+rVV10 relaxation in VASP, 6 runs (98 to 103 atoms): 316 to 847 s each on 16 vCPUs (AMD EPYC, Intel Xeon).", "r²SCAN response to a field in VASP, 4 runs (98 to 103 atoms): 1,015 to 2,527 s each on 16 vCPUs (AMD EPYC, Intel Xeon).", "r²SCAN+rVV10 force constants in VASP, 4 runs (98 to 103 atoms): 490 to 752 s each on 16 vCPUs (AMD EPYC, Intel Xeon).", "r²SCAN+rVV10 elastic constants in VASP, 6 runs (98 to 103 atoms): 912 to 1,348 s each on 16 vCPUs (AMD EPYC).", "HSE06 levels in VASP, 4 runs (98 to 103 atoms): 199 to 376 s each on 16 vCPUs (AMD EPYC, Intel Xeon).", "r²SCAN optical spectrum in VASP, 4 runs (98 to 103 atoms): 520 to 826 s each on 16 vCPUs (AMD EPYC)."]}